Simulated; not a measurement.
{"formula": "In3Ga4Sn4", "space_group": "Amm2", "property": "relaxed structure and formation energy", "method": {"name": "r²SCAN", "program": "dft", "known_error": "On alloys and other crystals with few anions or none in our tests, it missed measured formation enthalpies by 0.05 eV per atom and volumes by 1.5% on average. Its competing phases and elements may have used any of our builds. Put on one zero, their energies agreed within 0.13 meV per atom in nine of ten, but about one magnetic run in fifty ended in another state."}, "notes": ["A learned potential took the relaxation's first steps, and DFT finished it. No distortion of lower symmetry was looked for, except any that an order of spins or orbitals brings, so the crystal may be unstable against one.", "The values with spin–orbit coupling rest on a further run, with no atom moved. All the others leave it out.", "The hull is built from a list of measured and predicted phases of these elements, in the same method. Most of those were relaxed by a learned potential and then loosely by DFT, which in a few left the potential's cell as it was.", "The states at the Fermi level are averaged over about 0.1 eV.", "A label such as In1 counts that element's sites, in the structure's order.", "The formation energy is relative to tetragonal In, α-Ga and grey Sn.", "Our list of phases has no other structure of this formula, so none was compared.", "r²SCAN puts grey tin, the reference for Sn, about 0.1 eV per atom too far below white tin, the metal (against the real difference in Mehl et al., arXiv:2010.07168). So a metal's formation energy can be about 0.1 eV too high for each Sn atom, as our fit to measured intermetallics also finds, with a wide scatter. That changes its energy above the hull only where elemental Sn is a competing phase."], "structure": {"cell": {"a": 8.294, "b": 5.074, "c": 12.591}, "sites": [["In", "2a", 0, 0, 0], ["In", "4c", 0.3024, 0, 0.1521], ["Ga", "2a", 0, 0, 0.6824], ["Ga", "2b", 0.5, 0, 0.6313], ["Ga", "4c", 0.2135, 0, 0.5179], ["Sn", "2a", 0, 0, 0.3203], ["Sn", "2b", 0.5, 0, 0.3859], ["Sn", "4c", 0.2845, 0, 0.8282]], "relaxed_in": "r²SCAN", "before_relaxation": {"source": "a calculated one from the Alexandria database", "space_group": "Amm2", "cell": {"a": 8.916, "b": 4.965, "c": 12.326}, "sites": [["In", "2a", 0, 0, 0], ["In", "4c", 0.308, 0, 0.1422], ["Ga", "2a", 0, 0, 0.6735], ["Ga", "2b", 0.5, 0, 0.6278], ["Ga", "4c", 0.2123, 0, 0.5038], ["Sn", "2a", 0, 0, 0.304], ["Sn", "2b", 0.5, 0, 0.3832], ["Sn", "4c", 0.2836, 0, 0.8265]]}}, "values": {"formation_energy_eV_per_atom": 0.144, "energy_above_hull_meV_per_atom": 144, "cohesive_energy_eV_per_atom": 2.73, "band_gap_eV": 0.0, "states_at_fermi_level_per_eV_per_atom": 0.44, "unenhanced_sommerfeld_coefficient_mJ_per_K2_per_mol_of_atoms": 1.03, "density_g_per_cm3": 6.88, "volume_Å3_per_atom": 24.09, "magnetic_order": "none", "formation_energy_with_spin_orbit_eV_per_atom": 0.146, "band_gap_with_spin_orbit_eV": 0.0, "states_at_fermi_level_with_spin_orbit_per_eV_per_atom": 0.44, "dimensions_of_bonding": 3, "is_polar": true, "nearest_neighbours_Å": {"Ga–Ga": 2.72, "Ga–Sn": 2.9, "In–Ga": 3.03}, "neighbours": {"In1": "6 Ga (4 at 3.10 and 2 at 3.42 Å), 2 In at 3.16 Å and 4 Sn (2 at 3.20 and 2 at 3.40 Å)", "In2": "4 Ga (2 at 3.03 and 2 at 3.14 Å), 2 In at 3.16 and 3.28 Å and 4 Sn (1 at 3.28 and 3 at 3.37 Å)", "Ga1": "2 Ga at 2.72 Å, 4 Sn (2 at 2.99 and 2 at 3.07 Å) and 2 In at 3.42 Å", "Ga2": "2 Ga at 2.77 Å, 4 In at 3.03 Å and 3 Sn (2 at 3.06 and 1 at 3.09 Å)", "Ga3": "2 Ga at 2.72 and 2.77 Å, 2 Sn at 2.90 and 3.05 Å and 4 In (2 at 3.10 and 2 at 3.14 Å)", "Sn1": "4 Ga (2 at 3.05 and 2 at 3.07 Å), 4 In (2 at 3.28 and 2 at 3.40 Å) and 4 Sn at 3.47 Å [distorted cuboctahedron]", "Sn2": "3 Ga (2 at 2.90 and 1 at 3.09 Å), 4 Sn at 3.19 Å and 2 In at 3.37 Å", "Sn3": "2 Ga at 2.99 and 3.06 Å, 5 Sn (2 at 3.19, 2 at 3.47 and 1 at 3.58 Å) and 3 In (1 at 3.20 and 2 at 3.37 Å) [2 more Ga at 3.53 Å]"}, "lowest_mixture_of_other_formulas": [{"formula": "Ga", "share_of_atoms": 0.364}, {"formula": "Sn", "share_of_atoms": 0.364}, {"formula": "In", "share_of_atoms": 0.273}], "energy_above_that_mixture_meV_per_atom": 144}, "notes_on_the_results": {"notes": ["No moments survive from a start with parallel spins."]}, "run_times": {"relaxation_and_ground_state": ["The learned potential PET-MAD, first guess at the structure, which DFT may not use (11 atoms): 10 s on 4 vCPUs (Intel Xeon).", "r²SCAN single point, 4 runs (11 atoms): from 18 s (120 k-points, light settings) to 55 s (320 k-points) on 4 vCPUs (Intel Xeon), summing to 2.3 min.", "r²SCAN relaxation (11 atoms, 162 k-points, 5 steps): 11 s on 16 vCPUs (AMD EPYC).", "r²SCAN single point with band energies (11 atoms, 192 k-points, bands at 160 k-points): 12 s on 16 vCPUs (AMD EPYC).", "r²SCAN single point with density of states (11 atoms, 108 k-points, 864-point k-mesh for the density of states): 24 s on 16 vCPUs (Intel Xeon).", "r²SCAN+SOC single point with density of states (11 atoms, 108 k-points, 864-point k-mesh for the density of states): 2.1 min on 16 vCPUs (Intel Xeon).", "Together these used 56 vCPU-minutes."]}}